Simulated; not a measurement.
{"formula": "BaZrSe3", "space_group": "P6_3/mmc", "property": "electron–phonon coupling and superconductivity", "method": {"name": "An attempt at harmonic phonons and their coupling to the electrons by linear response in r²SCAN, without spin–orbit coupling", "program": "dft", "known_error": "In our tests, several metals that have been made had an imaginary phonon in PBEsol, and of the 48 that didn't, three had one in r²SCAN."}, "notes": ["The second relaxation and the linear response have no dispersion forces.", "The remaining notes are on the crystal's structure and ground state.", "A real form can lie above another if it is made at high pressure or temperature. DFT can also misrank two forms, as r²SCAN puts rutile above anatase, and hcp Co above bcc."], "caution": "The crystal's structure or ground state is in some doubt; see the notes after the results.", "values": {"electron_phonon_coupling_lambda": null, "superconducting_temperature_K": null}, "structure": {"cell": {"a": 7.161, "c": 6.389}, "sites": [["Ba", "2c", "1/3", "2/3", 0.25], ["Zr", "2a", 0, 0, 0], ["Se", "6h", 0.8268, 0.6536, 0.25]], "relaxed_in": "r²SCAN+rVV10", "starting_structure": "a calculated one from the Materials Project"}, "ground_state": {"method": "r²SCAN+rVV10", "program": "dft", "energy_above_hull_meV_per_atom": 76, "magnetic_order": "none"}, "notes_on_the_results": {"notes": ["No value is given. In r²SCAN it has an imaginary harmonic phonon, of 4.9i meV at Γ. The crystal may distort, or be held by its atoms' own motion, or the functional may be wrong. A mode this small can also come from too few k-points. Over the two modes of that frequency, Zr has 79% of the atoms' mean square displacement and Se 21%. That displacement is 79% in the plane of a and b and 21% along c. Of the mean square motion between Zr and its nearest neighbours (Se), 14% is along the bonds and the rest across them. For the linear response, the crystal was first relaxed again in r²SCAN, where its volume is 2.2% larger.", "The remaining notes are on the crystal's structure and ground state.", "The crystal lies 76 meV per atom above another structure of this formula, one from the Materials Project in space group Pnma.", "The ground state's bands, in r²SCAN+rVV10, touch or overlap only slightly, and that functional can close a real gap."]}, "run_times": {"this_property": ["r²SCAN single point, 3 runs (10 atoms): from 5 s (4×4×4 k-mesh) to 13 s (392 k-points) on 4 vCPUs (Intel Xeon), summing to 29 s.", "r²SCAN relaxation (10 atoms, 80 k-points, 6 steps): 12 s on 4 vCPUs (Intel Xeon).", "r²SCAN DFPT electron–phonon coupling with its ground state, Boltzmann resistivity and Eliashberg equations, stopped early after an imaginary phonon (10 atoms, 6×6×6 k-mesh, 2×2×2 q-mesh): 3.5 min on 60 vCPUs (Intel Xeon).", "Together these used 3.5 vCPU-hours."]}}